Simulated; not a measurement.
{"formula": "AgInSe2", "space_group": "R-3m", "property": "lattice thermal conductivity", "of": {"temperature_K": 600}, "method": {"name": "the phonons' Boltzmann equation with three-phonon, four-phonon and isotope scattering but none by electrons, and wave-like tunnelling between branches, on forces from r²SCAN", "program": "The DFT code, phono3py 4.13 and FourPhonon 1.3, with our own scripts for the force constants", "known_error": "In our tests near 300 K, some in PBEsol, crystals that were too anharmonic for this method or had imaginary modes came out at 0.3 to 4 times the measured value."}, "notes": ["The crystal is taken as perfectly ordered, and any mixing of its elements on one kind of site, as in a solid solution, would usually lower the conductivity, and greatly if their masses differ widely.", "In r²SCAN the crystal has no gap, or one of under 0.1 eV. Heat that electrons carry, which is most of a good metal's, is left out, and so is their scattering of phonons. In our test, InAs, InSb and black phosphorus, whose calculated gaps are under 0.1 eV, came within 13% of their measured conductivities. Cu, TiC and θ-TaN came within 15% of the lattice's part in published calculations that have that scattering, but W was 4 times as high. Al was about 2 to 3.5 times as high as published even without it. TiN, HfN, TaC and NbC, which were checked for their high values, were 4 to 9 times as high as published lattice parts.", "The supercells' electrons are smeared by 0.2 eV, which weakens any anomaly that comes from the Fermi surface.", "Wavevectors q are in the reciprocal axes of the conventional cell.", "The remaining notes are on the crystal's structure and ground state.", "A real form can lie above another if it is made at high pressure or temperature. DFT can also misrank two forms, as r²SCAN puts rutile above anatase, and hcp Co above bcc.", "r²SCAN puts Cu's and Ag's filled d levels too high, so such a compound's gap is typically 0.6 to 1.1 eV too narrow, and can close."], "caution": "Some of these results are doubtful; see the notes after them.", "values": {"conductivity_W_per_m_K": null}, "structure": {"cell": {"a": 3.964, "c": 19.891}, "sites": [["Ag", "3a", 0, 0, 0], ["In", "3b", 0, 0, 0.5], ["Se", "6c", 0, 0, 0.2464]], "relaxed_in": "r²SCAN", "starting_structure": "a calculated one from the Materials Project"}, "ground_state": {"method": "r²SCAN", "program": "dft", "energy_above_hull_meV_per_atom": 66, "magnetic_order": "none"}, "notes_on_the_results": {"notes": ["The conductivity isn't settled, since in displacements as large as thermal motion's at 600 K the cubic forces are 43.8% of the harmonic ones, and we trust force constants of the lattice at rest only up to 30%. The fitted force constants give no imaginary phonon.", "Its phonons' widths are on average 24.0% of their frequencies, counting none as over 100%, where we trust this perturbation theory only up to 8%. The solution itself came to 0.57 W/(m K), as a mean over directions. That and the figures below may be far off, and count as no values. In our tests, crystals that were too anharmonic mostly came out at 0.4 to 0.9 times their measured conductivities, but CuI at 4 times. The force constants were fitted to the forces in 108 randomly displaced supercells, without the long-range forces of Born charges, which need a gap.", "By direction, the solution came to 0.65 W/(m K) in the plane of a and b, and 0.42 along c.", "The heat capacity is 1.83 MJ/(m³ K). In displacements as large as classical thermal motion's, the cubic forces are 44% of the harmonic ones. The strongest bonds set that figure, which says little of a loosely held atom. Over all the modes, most of which carry little heat, the phonons' widths are on average 24.0% of their frequencies. Four-phonon collisions make 29% of the scattering of those that carry the heat.", "Half of the heat is carried by phonons below 64 cm⁻¹, and nine tenths below 134, in a spectrum that reaches 194. Half is carried by free paths of over 0.53 nm, in modes that hold 11% of the heat capacity. Half is carried by phonons that are faster than 1.8 km/s, and half by those that live longer than 0.36 ps. These medians follow whichever modes still carry the heat, so more scattering can raise them.", "By frequency, in steps of 20 cm⁻¹ from zero, the shares of the heat are 7, 23, 18, 11, 13, 12, 9 and 5%, with 2% above 160. By branch, counted from the lowest at each wavevector, the first 6 carry 14, 19, 17, 5, 8 and 9%, and the other 6 together 29%.", "These are the 8 modes with the largest shares of the heat on this mesh of 3,249 wavevectors, each with its number of equivalent wavevectors, its frequency, speed and lifetime, and their joint share: branch 3 at q = (1/19, 0, 0), ×6, 21 cm⁻¹, 3.9 km/s, 5.5 ps, 4.2%; branch 3 at q = (0, 0, 1/3), ×2, 20 cm⁻¹, 3.6 km/s, 6.6 ps, 1.8%; branch 2 at q = (1/19, 0, 0), ×6, 11 cm⁻¹, 2.1 km/s, 8.1 ps, 1.7%; branch 3 at q = (1/19, 1/19, 0), ×6, 35 cm⁻¹, 3.6 km/s, 2.1 ps, 1.1%; branch 2 at q = (1/19, 0, 1/3), ×6, 14 cm⁻¹, 1.9 km/s, 5.9 ps, 1.0%; branch 3 at q = (1/19, 1/19, 1/3), ×12, 39 cm⁻¹, 3.5 km/s, 0.90 ps, 0.9%; branch 2 at q = (0, 1/19, 1/3), ×6, 14 cm⁻¹, 1.8 km/s, 5.3 ps, 0.8%; branch 3 at q = (2/19, 0, 0), ×6, 40 cm⁻¹, 3.4 km/s, 1.5 ps, 0.7%. The modes nearest Γ also stand for the longer waves that the mesh misses, so their shares, and those of the lowest frequencies, depend on the mesh. The four-phonon rates are sampled at random, so the lifetime and share of a mode that is scattered mostly that way can be far off.", "It would be 23% higher without four-phonon scattering, the same with one isotope of each element, and the same by relaxation times, which treat every collision as resisting the flow. Tunnelling between modes gives 50% of it, or 0.29 W/(m K), which is left out of the shares of the heat above. Tunnelling isn't calculated again for any figure in grains, with one isotope or without four-phonon scattering. Our own correction for the longest sound waves, which phono3py's mesh samples poorly, gives 3% of the conductivity. In grains of 100 nm, whose walls scatter every phonon, it is 0.56 W/(m K), or 98% as much.", "At 600 K its phonons are strongly damped. Heat then also shifts their frequencies, which is left out, and can change the value by a third or more.", "A separate calculation of its harmonic spectrum, by frozen waves, found no imaginary mode at its own wavevectors.", "The remaining notes are on the crystal's structure and ground state.", "The crystal lies 66 meV per atom above another structure of this formula, a measured one (COD 1509409) in space group I-42d."]}, "run_times": {"this_property": ["Drawing of randomly displaced supercells: 1 s on 4 vCPUs (AMD EPYC).", "r²SCAN single point, 98 runs: from 11 s (20 atoms, 36 k-points) to 54 s (32 atoms, 75 k-points) on 16 vCPUs, summing to 34 min.", "r²SCAN single point, 14 runs (16 atoms): from 16 s (3×3×3 k-mesh) to 30 s (49 k-points) on 4 vCPUs (AMD EPYC), summing to 5.5 min.", "phono3py and FourPhonon, phonon Boltzmann transport with three-phonon scattering and randomly sampled four-phonon processes, after a fit of force constants to given forces (4 atoms, 3,249 three-phonon q-points): 3.0 min on 16 vCPUs (AMD EPYC).", "Together these used 10 vCPU-hours."]}}